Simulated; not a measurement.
{"series": "Dopants on 3.12% of the Al sites of AlAs (6.8×10²⁰ cm⁻³)", "what_changes": "the dopant", "about": "These values are gathered from the members' own records, and the series may have further members that aren't given here. A pair of members is compared in the methods that have both. The methods disagree on it if two put it in opposite orders, each by more than any stated margin, and it's otherwise too close to tell if one is within that margin. Signs are counted likewise. A percentage is null where the mean size is within the margin. Agreement between methods doesn't show that they're right.", "quantities": [{"quantity": "free electrons for each dopant, with holes negative", "methods_and_checks": ["Plane-wave PAW calculations in VASP 6.6.1 (our patched build) of ordered supercells with the undoped lattice, on r²SCAN's structures (with rVV10 in a layered host), with no spin–orbit coupling. Our own script unfolds their bands onto the host's."], "members": [{"member": "Be", "HSE06": -1.0, "r²SCAN": -1.0, "TASK": -1.0, "LAK": -1.0}, {"member": "C", "note": "In HSE06, r²SCAN, TASK and LAK it has a moment. In HSE06, TASK and LAK other states lie between the host's edges, so the cell's own gap is narrower.", "HSE06": 0.0, "r²SCAN": 0.0, "TASK": 0.0, "LAK": 0.0}, {"member": "Mg", "HSE06": -1.0, "r²SCAN": -1.0, "TASK": -1.0, "LAK": -1.0}, {"member": "Si", "HSE06": 1.0, "r²SCAN": 1.0, "TASK": 1.0, "LAK": 1.0}, {"member": "Zn", "HSE06": -1.0, "r²SCAN": -1.0, "TASK": -1.0, "LAK": -1.0}, {"member": "Ge", "note": "In HSE06, r²SCAN, TASK and LAK it has a moment. In HSE06, TASK and LAK other states lie between the host's edges, so the cell's own gap is narrower.", "HSE06": 0.0, "r²SCAN": 0.0, "TASK": 0.0, "LAK": 0.0}, {"member": "Cd", "note": "In HSE06, r²SCAN, TASK and LAK it mixes so much with the band that its mass is rough.", "HSE06": -1.0, "r²SCAN": -1.0, "TASK": -1.0, "LAK": -1.0}, {"member": "Sn", "note": "In HSE06 and TASK it has a moment. In TASK its own states pin the Fermi level, so its carriers are a rough estimate, which is very sensitive to its bonds and the k-mesh. In HSE06, r²SCAN and LAK its carriers are neither clearly free nor clearly bound.", "TASK": 0.14}], "agreement": {"margin": 0.15, "all methods": {"on_each_member's_sign": {"agree": 5, "disagree": 0, "too_close_to_tell": 2}, "on_each_pair's_order": {"agree": 14, "disagree": 0, "too_close_to_tell": 7}}, "HSE06 against TASK": {"on_each_member's_sign": {"agree": 5, "disagree": 0, "too_close_to_tell": 2}, "on_each_pair's_order": {"agree": 14, "disagree": 0, "too_close_to_tell": 7}, "mean_difference": 0.0, "mean_absolute_difference_as_percent_of_the_mean_size": 0.0, "mean_absolute_difference_in_changes_between_members_as_percent_of_their_mean_size": 0.0}, "r²SCAN against TASK": {"on_each_member's_sign": {"agree": 5, "disagree": 0, "too_close_to_tell": 2}, "on_each_pair's_order": {"agree": 14, "disagree": 0, "too_close_to_tell": 7}, "mean_difference": 0.0, "mean_absolute_difference_as_percent_of_the_mean_size": 0.0, "mean_absolute_difference_in_changes_between_members_as_percent_of_their_mean_size": 0.0}, "LAK against TASK": {"on_each_member's_sign": {"agree": 5, "disagree": 0, "too_close_to_tell": 2}, "on_each_pair's_order": {"agree": 14, "disagree": 0, "too_close_to_tell": 7}, "mean_difference": 0.0, "mean_absolute_difference_as_percent_of_the_mean_size": 0.0, "mean_absolute_difference_in_changes_between_members_as_percent_of_their_mean_size": 0.0}}}, {"quantity": "the change in the gap between the host's band edges, at the undoped lattice, in eV", "methods_and_checks": ["Plane-wave PAW calculations in VASP 6.6.1 (our patched build) of ordered supercells with the undoped lattice, on r²SCAN's structures (with rVV10 in a layered host), with no spin–orbit coupling. Our own script unfolds their bands onto the host's. None of these functionals has the carriers' dynamical screening, which narrows a real doped crystal's gap, and only the hybrid has part of their exchange. The gap's narrowing by carriers missed our check: for Si in β-Ga₂O₃ and Zn in GaAs, HSE06 gave only about 12% of that inferred from measurements, and the meta-GGAs about 5%. For 11 isovalent dopants in tetrahedral hosts and In₂O₃, HSE06's change of gap, with the lattice free, always had the measured sign, and a median error of 0.02 eV, or 18% (15 to 34% in the meta-GGAs). It missed our check on the differences between one host's dopants. The array's shape matters. For 147 dopants in two shapes of cell, scaled to one concentration, r²SCAN's change of gap differed by a median of 0.012 eV (28% of it), and for one in ten by over 0.04 eV, or more than its own size. The edges are the host's own, at Γ and at X, and each is the mean of any states that the dopant splits, at one k-point of the cell. Its own states, a split-off one or another valley may lie further into the gap."], "members": [{"member": "Be", "HSE06": -0.038, "r²SCAN": -0.016, "TASK": -0.022, "LAK": -0.022}, {"member": "C", "note": "In HSE06, r²SCAN, TASK and LAK it has a moment. In HSE06, TASK and LAK other states lie between the host's edges, so the cell's own gap is narrower.", "HSE06": -0.03, "r²SCAN": -0.037, "TASK": -0.061, "LAK": -0.046}, {"member": "Mg", "HSE06": -0.046, "r²SCAN": -0.024, "TASK": -0.025, "LAK": -0.031}, {"member": "Si", "HSE06": -0.033, "r²SCAN": -0.026, "TASK": -0.066, "LAK": -0.028}, {"member": "Zn", "HSE06": -0.063, "r²SCAN": -0.045, "TASK": -0.054, "LAK": -0.059}, {"member": "Ge", "note": "In HSE06, r²SCAN, TASK and LAK it has a moment. In HSE06, TASK and LAK other states lie between the host's edges, so the cell's own gap is narrower.", "HSE06": -0.007, "r²SCAN": -0.006, "TASK": -0.012, "LAK": -0.012}, {"member": "Cd", "note": "In HSE06, r²SCAN, TASK and LAK it mixes so much with the band that its mass is rough.", "HSE06": -0.105, "r²SCAN": -0.086, "TASK": -0.098, "LAK": -0.111}, {"member": "Sn", "note": "In HSE06 and TASK it has a moment. In TASK its own states pin the Fermi level, so its carriers are a rough estimate, which is very sensitive to its bonds and the k-mesh. In HSE06, r²SCAN and LAK its carriers are neither clearly free nor clearly bound.", "HSE06": -0.024, "r²SCAN": -0.014, "TASK": -0.029, "LAK": -0.015}], "agreement": {"margin": 0.01, "all methods": {"on_each_member's_sign": {"agree": 7, "disagree": 0, "too_close_to_tell": 1}, "on_each_pair's_order": {"agree": 14, "disagree": 3, "too_close_to_tell": 11}}, "r²SCAN against HSE06": {"on_each_member's_sign": {"agree": 7, "disagree": 0, "too_close_to_tell": 1}, "on_each_pair's_order": {"agree": 15, "disagree": 1, "too_close_to_tell": 12}, "mean_difference": 0.0115, "mean_absolute_difference_as_percent_of_the_mean_size": 30.6, "mean_absolute_difference_in_changes_between_members_as_percent_of_their_mean_size": 37.7}, "TASK against HSE06": {"on_each_member's_sign": {"agree": 7, "disagree": 0, "too_close_to_tell": 1}, "on_each_pair's_order": {"agree": 15, "disagree": 3, "too_close_to_tell": 10}, "mean_difference": -0.00263, "mean_absolute_difference_as_percent_of_the_mean_size": 36.7, "mean_absolute_difference_in_changes_between_members_as_percent_of_their_mean_size": 71.4}, "LAK against HSE06": {"on_each_member's_sign": {"agree": 7, "disagree": 0, "too_close_to_tell": 1}, "on_each_pair's_order": {"agree": 17, "disagree": 1, "too_close_to_tell": 10}, "mean_difference": 0.00275, "mean_absolute_difference_as_percent_of_the_mean_size": 22.0, "mean_absolute_difference_in_changes_between_members_as_percent_of_their_mean_size": 39.8}}}, {"quantity": "the change in the gap once the lattice is free, in eV", "methods_and_checks": ["Plane-wave PAW calculations in VASP 6.6.1 (our patched build) of ordered supercells with the undoped lattice, on r²SCAN's structures (with rVV10 in a layered host), with no spin–orbit coupling. Our own script unfolds their bands onto the host's. None of these functionals has the carriers' dynamical screening, which narrows a real doped crystal's gap, and only the hybrid has part of their exchange. The gap's narrowing by carriers missed our check: for Si in β-Ga₂O₃ and Zn in GaAs, HSE06 gave only about 12% of that inferred from measurements, and the meta-GGAs about 5%. For 11 isovalent dopants in tetrahedral hosts and In₂O₃, HSE06's change of gap, with the lattice free, always had the measured sign, and a median error of 0.02 eV, or 18% (15 to 34% in the meta-GGAs). It missed our check on the differences between one host's dopants. The array's shape matters. For 147 dopants in two shapes of cell, scaled to one concentration, r²SCAN's change of gap differed by a median of 0.012 eV (28% of it), and for one in ten by over 0.04 eV, or more than its own size. The edges are the host's own, at Γ and at X, and each is the mean of any states that the dopant splits, at one k-point of the cell. Its own states, a split-off one or another valley may lie further into the gap. To that is added the undoped host's change of gap, in r²SCAN, under the strain that would free the doped cell."], "members": [{"member": "Be", "HSE06": -0.049, "r²SCAN": -0.027, "TASK": -0.033, "LAK": -0.033}, {"member": "C", "note": "In HSE06, r²SCAN, TASK and LAK it has a moment. In HSE06, TASK and LAK other states lie between the host's edges, so the cell's own gap is narrower.", "HSE06": -0.05, "r²SCAN": -0.057, "TASK": -0.082, "LAK": -0.067}, {"member": "Mg", "HSE06": -0.038, "r²SCAN": -0.017, "TASK": -0.017, "LAK": -0.024}, {"member": "Si", "HSE06": -0.038, "r²SCAN": -0.031, "TASK": -0.072, "LAK": -0.033}, {"member": "Zn", "HSE06": -0.063, "r²SCAN": -0.046, "TASK": -0.055, "LAK": -0.059}, {"member": "Ge", "note": "In HSE06, r²SCAN, TASK and LAK it has a moment. In HSE06, TASK and LAK other states lie between the host's edges, so the cell's own gap is narrower.", "HSE06": -0.002, "r²SCAN": -0.001, "TASK": -0.007, "LAK": -0.006}, {"member": "Cd", "note": "In HSE06, r²SCAN, TASK and LAK it mixes so much with the band that its mass is rough.", "HSE06": -0.096, "r²SCAN": -0.076, "TASK": -0.089, "LAK": -0.101}, {"member": "Sn", "note": "In HSE06 and TASK it has a moment. In TASK its own states pin the Fermi level, so its carriers are a rough estimate, which is very sensitive to its bonds and the k-mesh. In HSE06, r²SCAN and LAK its carriers are neither clearly free nor clearly bound.", "HSE06": -0.013, "r²SCAN": -0.003, "TASK": -0.019, "LAK": -0.004}], "agreement": {"margin": 0.01, "all methods": {"on_each_member's_sign": {"agree": 6, "disagree": 0, "too_close_to_tell": 2}, "on_each_pair's_order": {"agree": 17, "disagree": 3, "too_close_to_tell": 8}}, "r²SCAN against HSE06": {"on_each_member's_sign": {"agree": 6, "disagree": 0, "too_close_to_tell": 2}, "on_each_pair's_order": {"agree": 22, "disagree": 1, "too_close_to_tell": 5}, "mean_difference": 0.0114, "mean_absolute_difference_as_percent_of_the_mean_size": 30.1, "mean_absolute_difference_in_changes_between_members_as_percent_of_their_mean_size": 36.5}, "TASK against HSE06": {"on_each_member's_sign": {"agree": 7, "disagree": 0, "too_close_to_tell": 1}, "on_each_pair's_order": {"agree": 19, "disagree": 3, "too_close_to_tell": 6}, "mean_difference": -0.00312, "mean_absolute_difference_as_percent_of_the_mean_size": 37.0, "mean_absolute_difference_in_changes_between_members_as_percent_of_their_mean_size": 71.1}, "LAK against HSE06": {"on_each_member's_sign": {"agree": 6, "disagree": 0, "too_close_to_tell": 2}, "on_each_pair's_order": {"agree": 22, "disagree": 0, "too_close_to_tell": 6}, "mean_difference": 0.00275, "mean_absolute_difference_as_percent_of_the_mean_size": 21.2, "mean_absolute_difference_in_changes_between_members_as_percent_of_their_mean_size": 38.3}}}, {"quantity": "the Fermi level's depth into the valence band, in eV", "methods_and_checks": ["Plane-wave PAW calculations in VASP 6.6.1 (our patched build) of ordered supercells with the undoped lattice, on r²SCAN's structures (with rVV10 in a layered host), with no spin–orbit coupling. Our own script unfolds their bands onto the host's. The rise of the absorption edge, or of the Fermi level over the valence edge, missed our check: for 10 donors in oxides and GaN, HSE06's was always above the measured one, by a median of 0.24 eV, or 82%, and the meta-GGAs' by 0.23 to 0.29 eV. It had the right order in 39 of the 41 pairs of one lab's samples that differ by over 0.05 eV. Between two shapes of cell, for 120 donors and acceptors in r²SCAN, the dopant's effect on the Fermi level differed by a median of 0.006 eV (2% of its depth), and for one in ten by over 0.04 eV (9%). Its effect on the mass differed by under 4% of the mass for nine in ten."], "members": [{"member": "Be", "HSE06": 0.152, "r²SCAN": 0.142, "TASK": 0.142, "LAK": 0.144}, {"member": "Mg", "HSE06": 0.135, "r²SCAN": 0.125, "TASK": 0.124, "LAK": 0.126}, {"member": "Zn", "HSE06": 0.141, "r²SCAN": 0.132, "TASK": 0.13, "LAK": 0.131}, {"member": "Cd", "note": "In HSE06, r²SCAN, TASK and LAK it mixes so much with the band that its mass is rough.", "HSE06": 0.126, "r²SCAN": 0.118, "TASK": 0.115, "LAK": 0.114}], "agreement": {"margin": 0.03, "all methods": {"on_each_member's_sign": {"agree": 4, "disagree": 0}, "on_each_pair's_order": {"agree": 0, "disagree": 0, "too_close_to_tell": 6}}, "r²SCAN against HSE06": {"on_each_member's_sign": {"agree": 4, "disagree": 0}, "on_each_pair's_order": {"agree": 0, "disagree": 0, "too_close_to_tell": 6}, "mean_difference": -0.00925, "mean_absolute_difference_as_percent_of_the_mean_size": 6.7, "mean_absolute_difference_in_changes_between_members_as_percent_of_their_mean_size": null}, "TASK against HSE06": {"on_each_member's_sign": {"agree": 4, "disagree": 0}, "on_each_pair's_order": {"agree": 0, "disagree": 0, "too_close_to_tell": 6}, "mean_difference": -0.0107, "mean_absolute_difference_as_percent_of_the_mean_size": 7.8, "mean_absolute_difference_in_changes_between_members_as_percent_of_their_mean_size": null}, "LAK against HSE06": {"on_each_member's_sign": {"agree": 4, "disagree": 0}, "on_each_pair's_order": {"agree": 0, "disagree": 0, "too_close_to_tell": 6}, "mean_difference": -0.00975, "mean_absolute_difference_as_percent_of_the_mean_size": 7.0, "mean_absolute_difference_in_changes_between_members_as_percent_of_their_mean_size": null}}}, {"quantity": "the holes' optical mass, in free electron masses", "methods_and_checks": ["Plane-wave PAW calculations in VASP 6.6.1 (our patched build) of ordered supercells with the undoped lattice, on r²SCAN's structures (with rVV10 in a layered host), with no spin–orbit coupling. Our own script unfolds their bands onto the host's. The masses missed our check against measured plasma energies: for 10 pairs of host and dopant, HSE06's median error was 32%, and the meta-GGAs' 19 to 34%. In HSE06, Mo in In₂O₃ got no mass, and counts as a miss. P in Ge was within 1%, Sn in In₂O₃ about 10% too light, C in GaAs 45% too heavy, and Nb in SrTiO₃ 65% too light. Two labs' masses for Al in ZnO themselves differ by a factor of 1.8. Between two shapes of cell, for 120 donors and acceptors in r²SCAN, the dopant's effect on the Fermi level differed by a median of 0.006 eV (2% of its depth), and for one in ten by over 0.04 eV (9%). Its effect on the mass differed by under 4% of the mass for nine in ten."], "members": [{"member": "Be", "HSE06": 0.518, "r²SCAN": 0.543, "TASK": 0.546, "LAK": 0.56}, {"member": "Mg", "HSE06": 0.542, "r²SCAN": 0.572, "TASK": 0.579, "LAK": 0.592}, {"member": "Zn", "HSE06": 0.52, "r²SCAN": 0.546, "TASK": 0.552, "LAK": 0.566}, {"member": "Cd", "note": "In HSE06, r²SCAN, TASK and LAK it mixes so much with the band that its mass is rough.", "HSE06": 0.535, "r²SCAN": 0.563, "TASK": 0.573, "LAK": 0.586}], "agreement": {"margin": 0.04, "all methods": {"on_each_member's_sign": {"agree": 4, "disagree": 0}, "on_each_pair's_order": {"agree": 0, "disagree": 0, "too_close_to_tell": 6}}, "r²SCAN against HSE06": {"on_each_member's_sign": {"agree": 4, "disagree": 0}, "on_each_pair's_order": {"agree": 0, "disagree": 0, "too_close_to_tell": 6}, "mean_difference": 0.0272, "mean_absolute_difference_as_percent_of_the_mean_size": 5.2, "mean_absolute_difference_in_changes_between_members_as_percent_of_their_mean_size": null}, "TASK against HSE06": {"on_each_member's_sign": {"agree": 4, "disagree": 0}, "on_each_pair's_order": {"agree": 0, "disagree": 0, "too_close_to_tell": 6}, "mean_difference": 0.0337, "mean_absolute_difference_as_percent_of_the_mean_size": 6.4, "mean_absolute_difference_in_changes_between_members_as_percent_of_their_mean_size": null}, "LAK against HSE06": {"on_each_member's_sign": {"agree": 4, "disagree": 0}, "on_each_pair's_order": {"agree": 0, "disagree": 0, "too_close_to_tell": 6}, "mean_difference": 0.0472, "mean_absolute_difference_as_percent_of_the_mean_size": 8.9, "mean_absolute_difference_in_changes_between_members_as_percent_of_their_mean_size": null}}}, {"quantity": "the holes' optical mass over that of the undoped host's rigid bands with as many, less one, in %", "methods_and_checks": ["Plane-wave PAW calculations in VASP 6.6.1 (our patched build) of ordered supercells with the undoped lattice, on r²SCAN's structures (with rVV10 in a layered host), with no spin–orbit coupling. Our own script unfolds their bands onto the host's. Between two shapes of cell, for 120 donors and acceptors in r²SCAN, the dopant's effect on the Fermi level differed by a median of 0.006 eV (2% of its depth), and for one in ten by over 0.04 eV (9%). Its effect on the mass differed by under 4% of the mass for nine in ten."], "members": [{"member": "Be", "HSE06": -1.0, "r²SCAN": 0.0, "TASK": 0.0, "LAK": 0.0}, {"member": "Mg", "HSE06": 4.0, "r²SCAN": 5.0, "TASK": 6.0, "LAK": 6.0}, {"member": "Zn", "HSE06": -1.0, "r²SCAN": 1.0, "TASK": 1.0, "LAK": 1.0}, {"member": "Cd", "note": "In HSE06, r²SCAN, TASK and LAK it mixes so much with the band that its mass is rough.", "HSE06": 2.0, "r²SCAN": 4.0, "TASK": 5.0, "LAK": 5.0}], "agreement": {"margin": 8.0, "all methods": {"on_each_member's_sign": {"agree": 0, "disagree": 0, "too_close_to_tell": 4}, "on_each_pair's_order": {"agree": 0, "disagree": 0, "too_close_to_tell": 6}}, "r²SCAN against HSE06": {"on_each_member's_sign": {"agree": 0, "disagree": 0, "too_close_to_tell": 4}, "on_each_pair's_order": {"agree": 0, "disagree": 0, "too_close_to_tell": 6}, "mean_difference": 1.5, "mean_absolute_difference_as_percent_of_the_mean_size": null, "mean_absolute_difference_in_changes_between_members_as_percent_of_their_mean_size": null}, "TASK against HSE06": {"on_each_member's_sign": {"agree": 0, "disagree": 0, "too_close_to_tell": 4}, "on_each_pair's_order": {"agree": 0, "disagree": 0, "too_close_to_tell": 6}, "mean_difference": 2.0, "mean_absolute_difference_as_percent_of_the_mean_size": null, "mean_absolute_difference_in_changes_between_members_as_percent_of_their_mean_size": null}, "LAK against HSE06": {"on_each_member's_sign": {"agree": 0, "disagree": 0, "too_close_to_tell": 4}, "on_each_pair's_order": {"agree": 0, "disagree": 0, "too_close_to_tell": 6}, "mean_difference": 2.0, "mean_absolute_difference_as_percent_of_the_mean_size": null, "mean_absolute_difference_in_changes_between_members_as_percent_of_their_mean_size": null}}}, {"quantity": "the lattice's mean linear strain over the dopants' density, in Å³", "methods_and_checks": ["r²SCAN in VASP 6.6.1 (our patched build): the stress of an ordered supercell, relaxed at the undoped lattice, over the host's stiffness. Against measured lattices, for 17 dopants in Si, Ge, diamond, GaAs, GaSb and two oxides, the median error in the strain over the dopants' density was 0.25 Å³, or 9%, with every sign right, which passed our check. In those oxides, Nb's in SrTiO₃ was 1% too large, and Sn's in In₂O₃ 37% too small. It has no layered host."], "members": [{"member": "Be", "r²SCAN": -3.58}, {"member": "C", "note": "In HSE06, r²SCAN, TASK and LAK it has a moment. In HSE06, TASK and LAK other states lie between the host's edges, so the cell's own gap is narrower.", "r²SCAN": -6.62}, {"member": "Mg", "r²SCAN": 2.38}, {"member": "Si", "r²SCAN": -1.75}, {"member": "Zn", "r²SCAN": -0.14}, {"member": "Ge", "note": "In HSE06, r²SCAN, TASK and LAK it has a moment. In HSE06, TASK and LAK other states lie between the host's edges, so the cell's own gap is narrower.", "r²SCAN": 1.68}, {"member": "Cd", "note": "In HSE06, r²SCAN, TASK and LAK it mixes so much with the band that its mass is rough.", "r²SCAN": 3.09}, {"member": "Sn", "note": "In HSE06 and TASK it has a moment. In TASK its own states pin the Fermi level, so its carriers are a rough estimate, which is very sensitive to its bonds and the k-mesh. In HSE06, r²SCAN and LAK its carriers are neither clearly free nor clearly bound.", "r²SCAN": 3.38}]}, {"quantity": "the scattering potential for holes, in eV Å³", "methods_and_checks": ["Plane-wave PAW calculations in VASP 6.6.1 (our patched build) of ordered supercells with the undoped lattice, on r²SCAN's structures (with rVV10 in a layered host), with no spin–orbit coupling. Our own script unfolds their bands onto the host's. The array folds host states near the valence edge onto each other, and the dopant's self-consistent potential mixes them. The scattering potential is the root-mean-square matrix element between those that first become nearly level, about 0.17 eV from the edge and 0.55 Å⁻¹ apart, times the cell's volume. Where a second band is nearly level at the same wavevector, the mean includes the element with it too, which may be zero by symmetry. In the Born approximation the rate of scattering between them goes as its square. It isn't a mobility, and says nothing of scattering between other states. It's left out where the dopant mixes them strongly with further levels. It hasn't been checked against measurements."], "members": [{"member": "Be", "HSE06": 29.0, "r²SCAN": 28.0, "TASK": 33.0, "LAK": 30.0}, {"member": "Mg", "HSE06": 61.0, "r²SCAN": 58.0, "TASK": 61.0, "LAK": 62.0}, {"member": "Zn", "HSE06": 65.0, "r²SCAN": 63.0, "TASK": 71.0, "LAK": 71.0}, {"member": "Cd", "note": "In HSE06, r²SCAN, TASK and LAK it mixes so much with the band that its mass is rough.", "HSE06": 100.0, "r²SCAN": 98.0, "TASK": 110.0, "LAK": 110.0}], "agreement": {"margin": 10.0, "all methods": {"on_each_member's_sign": {"agree": 4, "disagree": 0}, "on_each_pair's_order": {"agree": 5, "disagree": 0, "too_close_to_tell": 1}}, "r²SCAN against HSE06": {"on_each_member's_sign": {"agree": 4, "disagree": 0}, "on_each_pair's_order": {"agree": 5, "disagree": 0, "too_close_to_tell": 1}, "mean_difference": -2.0, "mean_absolute_difference_as_percent_of_the_mean_size": 3.1, "mean_absolute_difference_in_changes_between_members_as_percent_of_their_mean_size": 2.8}, "TASK against HSE06": {"on_each_member's_sign": {"agree": 4, "disagree": 0}, "on_each_pair's_order": {"agree": 5, "disagree": 0, "too_close_to_tell": 1}, "mean_difference": 5.0, "mean_absolute_difference_as_percent_of_the_mean_size": 7.8, "mean_absolute_difference_in_changes_between_members_as_percent_of_their_mean_size": 14.7}, "LAK against HSE06": {"on_each_member's_sign": {"agree": 4, "disagree": 0}, "on_each_pair's_order": {"agree": 5, "disagree": 0, "too_close_to_tell": 1}, "mean_difference": 4.5, "mean_absolute_difference_as_percent_of_the_mean_size": 7.1, "mean_absolute_difference_in_changes_between_members_as_percent_of_their_mean_size": 14.7}}}, {"quantity": "the gap between the cell's own filled and empty bands, at the undoped lattice, in eV", "methods_and_checks": ["Plane-wave PAW calculations in VASP 6.6.1 (our patched build) of ordered supercells with the undoped lattice, on r²SCAN's structures (with rVV10 in a layered host), with no spin–orbit coupling. Our own script unfolds their bands onto the host's. It's over the k-points that were run, and counts the dopant's own bands. It's negative where they overlap, and isn't given where the carriers are clearly free or a band is partly filled."], "members": [{"member": "C", "note": "In HSE06, r²SCAN, TASK and LAK it has a moment. In HSE06, TASK and LAK other states lie between the host's edges, so the cell's own gap is narrower.", "HSE06": 0.041, "TASK": -0.026, "LAK": -0.04}, {"member": "Ge", "note": "In HSE06, r²SCAN, TASK and LAK it has a moment. In HSE06, TASK and LAK other states lie between the host's edges, so the cell's own gap is narrower.", "HSE06": 0.056, "TASK": 0.052, "LAK": 0.026}, {"member": "Cd", "note": "In HSE06, r²SCAN, TASK and LAK it mixes so much with the band that its mass is rough."}, {"member": "Sn", "note": "In HSE06 and TASK it has a moment. In TASK its own states pin the Fermi level, so its carriers are a rough estimate, which is very sensitive to its bonds and the k-mesh. In HSE06, r²SCAN and LAK its carriers are neither clearly free nor clearly bound.", "HSE06": -0.302}], "agreement": {"margin": 0.01, "all methods": {"on_each_member's_sign": {"agree": 1, "disagree": 1}, "on_each_pair's_order": {"agree": 1, "disagree": 0}}, "TASK against HSE06": {"on_each_member's_sign": {"agree": 1, "disagree": 1}, "on_each_pair's_order": {"agree": 1, "disagree": 0}, "mean_difference": -0.0355, "mean_absolute_difference_as_percent_of_the_mean_size": 73.2, "mean_absolute_difference_in_changes_between_members_as_percent_of_their_mean_size": 420.0}, "LAK against HSE06": {"on_each_member's_sign": {"agree": 1, "disagree": 1}, "on_each_pair's_order": {"agree": 1, "disagree": 0}, "mean_difference": -0.0555, "mean_absolute_difference_as_percent_of_the_mean_size": 114.4, "mean_absolute_difference_in_changes_between_members_as_percent_of_their_mean_size": 340.0}}}, {"quantity": "the Fermi level's depth into the conduction band, in eV", "methods_and_checks": ["Plane-wave PAW calculations in VASP 6.6.1 (our patched build) of ordered supercells with the undoped lattice, on r²SCAN's structures (with rVV10 in a layered host), with no spin–orbit coupling. Our own script unfolds their bands onto the host's. The rise of the absorption edge, or of the Fermi level over the valence edge, missed our check: for 10 donors in oxides and GaN, HSE06's was always above the measured one, by a median of 0.24 eV, or 82%, and the meta-GGAs' by 0.23 to 0.29 eV. It had the right order in 39 of the 41 pairs of one lab's samples that differ by over 0.05 eV. Between two shapes of cell, for 120 donors and acceptors in r²SCAN, the dopant's effect on the Fermi level differed by a median of 0.006 eV (2% of its depth), and for one in ten by over 0.04 eV (9%). Its effect on the mass differed by under 4% of the mass for nine in ten."], "members": [{"member": "Si", "HSE06": 0.308, "r²SCAN": 0.289, "TASK": 0.305, "LAK": 0.253}, {"member": "Sn", "note": "In HSE06 and TASK it has a moment. In TASK its own states pin the Fermi level, so its carriers are a rough estimate, which is very sensitive to its bonds and the k-mesh. In HSE06, r²SCAN and LAK its carriers are neither clearly free nor clearly bound.", "TASK": 0.101}]}]}